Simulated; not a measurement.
{"formula": "LaLu0.375Sc0.625O3", "space_group": "Pnma", "property": "random alloy", "of": {"alloy": "LaLu1-xScxO3", "x": 0.625}, "method": {"name": "r²SCAN on a special quasirandom cell of 120 atoms, at 0 K and without the entropy of mixing; the gap is HSE06's without spin–orbit coupling, self-consistent on one k-point, plus what a dense mesh adds in the end members, and with degenerate band edges averaged", "program": "The DFT code, and icet 4.0 for the arrangement", "known_error": "In our tests on crystals other than halides to which it gave 4 to 6 eV, HSE06 missed 14 measured band gaps by 0.4 eV on average, nearly always too narrow, and 28 edges of absorption by as much, either way; in 15 alloys, mostly of tetrahedral semiconductors, its bowing was 0.2 eV off on average."}, "notes": ["A point with no name holds a band edge of an end member, and in the alloy may lie on a valley's slope.", "The distances are means over each shared site's 6 nearest atoms.", "Coordinates of k are in the reciprocal axes of the conventional cell."], "structure": {"cell": {"a": 5.883, "b": 8.2, "c": 5.731}, "sites": [["La", "4c", 0.0469, 0.25, 0.4876], [{"Lu": 0.375, "Sc": 0.625}, "4a", 0, 0, 0], ["O", "4c", 0.4606, 0.25, 0.6067], ["O", "8d", 0.2007, 0.5567, 0.7002]], "relaxed_in": "r²SCAN", "starting_structure": "one between the relaxed LaLuO3 and LaScO3, both begun in the structure of LaLuO3, which is a calculated one from the Materials Project"}, "values": {"band_gap_eV": 5.91, "band_gap_with_spin_orbit_eV": 5.67, "gap_type": "direct", "valence_top_at": "Γ", "conduction_bottom_at": "Γ", "gaps_to_the_conduction_edge_at_other_points_eV": {"near k = (0.05, 0.04, 0.25)": 5.99, "zone-boundary point k = (0.5, 0, 0.5)": 6.3}, "bowing_at_this_x_eV": 0.56, "bowing_with_spin_orbit_eV": 1.2, "end_members_gaps_in_this_structure_eV": {"LaLuO3": 6.32, "LaScO3": 5.85}, "mixing_energy_meV_per_atom": 7.3, "interaction_parameter_eV_per_shared_site": 0.156, "formation_energy_eV_per_atom": -3.807, "density_g_per_cm3": 6.74, "volume_Å3_per_atom": 13.82, "volume_above_vegards_law_percent": 0.1, "mean_nearest_neighbour_distances_Å": {"Lu–O": 2.19, "Sc–O": 2.12}}, "ground_state": {"method": "r²SCAN", "program": "dft", "energy_above_hull_meV_per_atom": 7}, "notes_on_the_results": {"notes": ["The gap with spin–orbit coupling is HSE06's, less the 0.24 eV that the coupling takes from r²SCAN's gap in this cell.", "The structure is the supercell's average, in LaLuO3's symmetry, and the atoms lie up to 0.14 Å from its sites. A learned potential took the relaxation's first steps, and DFT finished it.", "The formation energy is relative to double hcp La, hcp Lu (ferromagnetic in r²SCAN, unlike the real metal; the moments lower that metal by about 25 meV per Lu atom), hcp Sc (ferromagnetic in r²SCAN, unlike the real metal; the moments lower that metal by about 40 meV per Sc atom) and O₂ molecules."]}, "run_times": {"this_property": ["r²SCAN single point, 2 runs (20 atoms): 12 s (36 k-points, spin-polarised) and 17 s (144 k-points) on 4 vCPUs (AMD EPYC).", "r²SCAN relaxation (20 atoms, 36 k-points, 6 steps): 9 s on 16 vCPUs (AMD EPYC).", "r²SCAN single point with band energies (20 atoms, 36 k-points, bands at 72 k-points): 15 s on 16 vCPUs (AMD EPYC).", "r²SCAN single point with band energies (20 atoms, 36 k-points, bands at 4 k-points): 35 s on 4 vCPUs (Intel Xeon).", "The learned potential PET-MAD, first guess at the structure, which DFT may not use (20 atoms): 19 s on 4 vCPUs (AMD EPYC).", "r²SCAN single point, 4 runs (20 atoms): from 16 s (36 k-points, spin-polarised) to 25 s (48 k-points) on 4 vCPUs (AMD EPYC), summing to 82 s.", "r²SCAN relaxation (20 atoms, 36 k-points, 5 steps): 16 s on 4 vCPUs (AMD EPYC).", "r²SCAN relaxation (120 atoms, 2×2×2 k-mesh, 5 steps): 2.3 min on 16 vCPUs (AMD EPYC).", "r²SCAN single point with band energies, 2 runs: 9 s (20 atoms, 36 k-points, bands at 72 k-points) and 52 s (120 atoms, 1 k-point, bands at 7 k-points) on 16 vCPUs (AMD EPYC).", "r²SCAN single point with band energies, 4 runs (20 atoms): from 7 s (6 k-points, bands at 4 k-points) to 15 s (36 k-points, bands at 19 k-points) on 4 vCPUs (AMD EPYC), summing to 43 s.", "The learned potential PET-MAD, relaxations of the shaken end members, with the choice of their supercell (120 atoms): 88 s on 4 vCPUs (AMD EPYC).", "HSE06 single point with band energies, 4 runs (20 atoms, bands at 4 k-points): from 21 s (24 k-points) to 32 s (6 k-points) on 16 vCPUs (AMD EPYC), summing to 1.8 min.", "icet and the learned potential PET-MAD, search for a special quasirandom structure, and its relaxation to start DFT from (120 atoms): 1.7 min on 4 vCPUs (AMD EPYC).", "r²SCAN+SOC single point with band energies, 2 runs (20 atoms, 6 k-points, bands at 4 k-points): 22 to 25 s each on 4 vCPUs (AMD EPYC).", "r²SCAN+SOC single point with band energies (120 atoms, 1 k-point, bands at 1 k-point): 1.8 min on 16 vCPUs (AMD EPYC).", "HSE06 single point with unfolded bands (120 atoms, 1 k-point, bands at 4 k-points): 88 min on 16 vCPUs (AMD EPYC).", "Together these used 26 vCPU-hours.", "Its runs, timed or not, include those on its pure end members."]}}